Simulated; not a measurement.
{"series": "the reactions of one bond (at Si204–O243, one of the stack's own Si–O bonds) in a stack of SiO₂ on the polar faces of Al₀.₂₅Ga₀.₇₅N, by the reagent", "what_changes": "the reagent", "about": "These values are gathered from the members' own records, and the series may have further members that aren't given here. A pair of members is compared in the methods that have both. The methods disagree on it if two put it in opposite orders, each by more than any stated margin, and it's otherwise too close to tell if one is within that margin. Signs are counted likewise. A percentage is null where the mean size is within the margin. Agreement between methods doesn't show that they're right.", "quantities": [{"quantity": "the barrier from the start, in eV", "methods_and_checks": ["Plane-wave PAW DFT, with waves that fade out about a cutoff of 510 eV and end at 561, the one k-point (¼, ¼, ¼) and 0.01 eV of Gaussian smearing. A learned potential proposed each route, and r²SCAN and HSE06 each relaxed its ends and its elastic band, unless a member's note says otherwise. The other hybrids are single points on HSE06's path, and the other functionals on r²SCAN's. Each member has its own lowest route, so the partner atoms can differ, as well as what the series changes. A route has a start and an end. Each is this route's own local minimum, with the reactants or the products side by side, and their lowest form can lie well under it. Against 10 measured activation energies of H₂'s reaction with dangling bonds and of the H's loss, with zero-point terms, HSE06 was 0.35 eV off on average (16% of their size). That missed our marks, but beat predicting no change between like cases. The others' mean misses were: HISS 0.36 eV (17%), r²SCAN 0.39 eV (18%). At the Si and Ge of a channel, its barriers counted from H₂ in the gas were on average 0.33 eV too low (21%), and its energies to free an H atom 0.48 eV too high (18%). Some of the measured barriers count from H₂ dissolved in the oxide, which could move that first error by 0.1 eV (6%) either way. Those are all in Si, SiGe, SiC or SiO₂, and no other material's, passivant's or step's energy was checked."], "members": [{"member": "HF", "note": "The step is Si–O + HF → Si–F + H–O. In HSE06 and r²SCAN an atom over 5 Å away moves by over 0.4 Å between the ends, so the energies may include a change in the stack itself. The two paths differ in whether Ga137–O151 changes, so some of the functionals' spread may come from that.", "HSE06": 1.59, "HISS": 1.65, "r²SCAN": 1.61, "r²SCAN+rVV10": 1.6, "RPBE": 1.69}, {"member": "H₂", "note": "The step is Si–O + H₂ → Si–H + H–O. In HSE06 and r²SCAN an atom over 5 Å away moves by over 0.4 Å between the ends, so the energies may include a change in the stack itself. The two paths differ in whether Ga137–O151 changes, so some of the functionals' spread may come from that.", "HSE06": 1.19, "HISS": 1.24, "r²SCAN": 1.23, "r²SCAN+rVV10": 1.24, "RPBE": 1.24}, {"member": "H₂O", "note": "The step is Si–O + H₂O → Si–OH + H–O. In HSE06 the molecule starts bonded to Ga142, 1.20 eV under the separated parts, so the barrier from the start includes freeing it from there. In HSE06 and r²SCAN an atom over 5 Å away moves by over 0.4 Å between the ends, so the energies may include a change in the stack itself.", "HSE06": 1.95, "HISS": 1.98, "r²SCAN": 1.83, "r²SCAN+rVV10": 1.82, "RPBE": 1.85}], "agreement": {"margin": 0.05, "all methods": {"on_each_member's_sign": {"agree": 3, "disagree": 0}, "on_each_pair's_order": {"agree": 3, "disagree": 0}}, "HISS against HSE06": {"on_each_member's_sign": {"agree": 3, "disagree": 0}, "on_each_pair's_order": {"agree": 3, "disagree": 0}, "mean_difference": 0.0467, "mean_absolute_difference_as_percent_of_the_mean_size": 3.0, "mean_absolute_difference_in_changes_between_members_as_percent_of_their_mean_size": 3.9}, "r²SCAN against HSE06": {"on_each_member's_sign": {"agree": 3, "disagree": 0}, "on_each_pair's_order": {"agree": 3, "disagree": 0}, "mean_difference": -0.02, "mean_absolute_difference_as_percent_of_the_mean_size": 3.8, "mean_absolute_difference_in_changes_between_members_as_percent_of_their_mean_size": 21.1}, "r²SCAN+rVV10 against HSE06": {"on_each_member's_sign": {"agree": 3, "disagree": 0}, "on_each_pair's_order": {"agree": 3, "disagree": 0}, "mean_difference": -0.0233, "mean_absolute_difference_as_percent_of_the_mean_size": 4.0, "mean_absolute_difference_in_changes_between_members_as_percent_of_their_mean_size": 23.7}, "RPBE against HSE06": {"on_each_member's_sign": {"agree": 3, "disagree": 0}, "on_each_pair's_order": {"agree": 3, "disagree": 0}, "mean_difference": 0.0167, "mean_absolute_difference_as_percent_of_the_mean_size": 5.3, "mean_absolute_difference_in_changes_between_members_as_percent_of_their_mean_size": 26.3}}}, {"quantity": "the reverse barrier, in eV", "methods_and_checks": ["Plane-wave PAW DFT, with waves that fade out about a cutoff of 510 eV and end at 561, the one k-point (¼, ¼, ¼) and 0.01 eV of Gaussian smearing. A learned potential proposed each route, and r²SCAN and HSE06 each relaxed its ends and its elastic band, unless a member's note says otherwise. The other hybrids are single points on HSE06's path, and the other functionals on r²SCAN's. Each member has its own lowest route, so the partner atoms can differ, as well as what the series changes. A route has a start and an end. Each is this route's own local minimum, with the reactants or the products side by side, and their lowest form can lie well under it. Against 10 measured activation energies of H₂'s reaction with dangling bonds and of the H's loss, with zero-point terms, HSE06 was 0.35 eV off on average (16% of their size). That missed our marks, but beat predicting no change between like cases. The others' mean misses were: HISS 0.36 eV (17%), r²SCAN 0.39 eV (18%). At the Si and Ge of a channel, its barriers counted from H₂ in the gas were on average 0.33 eV too low (21%), and its energies to free an H atom 0.48 eV too high (18%). Some of the measured barriers count from H₂ dissolved in the oxide, which could move that first error by 0.1 eV (6%) either way. Those are all in Si, SiGe, SiC or SiO₂, and no other material's, passivant's or step's energy was checked."], "members": [{"member": "HF", "note": "The step is Si–O + HF → Si–F + H–O. In HSE06 and r²SCAN an atom over 5 Å away moves by over 0.4 Å between the ends, so the energies may include a change in the stack itself. The two paths differ in whether Ga137–O151 changes, so some of the functionals' spread may come from that.", "HSE06": 2.81, "HISS": 2.98, "r²SCAN": 2.76, "r²SCAN+rVV10": 2.72, "RPBE": 2.71}, {"member": "H₂", "note": "The step is Si–O + H₂ → Si–H + H–O. In HSE06 and r²SCAN an atom over 5 Å away moves by over 0.4 Å between the ends, so the energies may include a change in the stack itself. The two paths differ in whether Ga137–O151 changes, so some of the functionals' spread may come from that.", "HSE06": 1.59, "HISS": 1.63, "r²SCAN": 1.53, "r²SCAN+rVV10": 1.52, "RPBE": 1.58}, {"member": "H₂O", "note": "The step is Si–O + H₂O → Si–OH + H–O. In HSE06 the molecule starts bonded to Ga142, 1.20 eV under the separated parts, so the barrier from the start includes freeing it from there. In HSE06 and r²SCAN an atom over 5 Å away moves by over 0.4 Å between the ends, so the energies may include a change in the stack itself.", "HSE06": 3.06, "HISS": 3.13, "r²SCAN": 3.05, "r²SCAN+rVV10": 3.04, "RPBE": 3.04}], "agreement": {"margin": 0.05, "all methods": {"on_each_member's_sign": {"agree": 3, "disagree": 0}, "on_each_pair's_order": {"agree": 3, "disagree": 0}}, "HISS against HSE06": {"on_each_member's_sign": {"agree": 3, "disagree": 0}, "on_each_pair's_order": {"agree": 3, "disagree": 0}, "mean_difference": 0.0933, "mean_absolute_difference_as_percent_of_the_mean_size": 3.8, "mean_absolute_difference_in_changes_between_members_as_percent_of_their_mean_size": 8.8}, "r²SCAN against HSE06": {"on_each_member's_sign": {"agree": 3, "disagree": 0}, "on_each_pair's_order": {"agree": 3, "disagree": 0}, "mean_difference": -0.04, "mean_absolute_difference_as_percent_of_the_mean_size": 1.6, "mean_absolute_difference_in_changes_between_members_as_percent_of_their_mean_size": 3.4}, "r²SCAN+rVV10 against HSE06": {"on_each_member's_sign": {"agree": 3, "disagree": 0}, "on_each_pair's_order": {"agree": 3, "disagree": 0}, "mean_difference": -0.06, "mean_absolute_difference_as_percent_of_the_mean_size": 2.4, "mean_absolute_difference_in_changes_between_members_as_percent_of_their_mean_size": 4.8}, "RPBE against HSE06": {"on_each_member's_sign": {"agree": 3, "disagree": 0}, "on_each_pair's_order": {"agree": 3, "disagree": 0}, "mean_difference": -0.0433, "mean_absolute_difference_as_percent_of_the_mean_size": 1.7, "mean_absolute_difference_in_changes_between_members_as_percent_of_their_mean_size": 6.1}}}, {"quantity": "the reaction energy, in eV", "methods_and_checks": ["Plane-wave PAW DFT, with waves that fade out about a cutoff of 510 eV and end at 561, the one k-point (¼, ¼, ¼) and 0.01 eV of Gaussian smearing. A learned potential proposed each route, and r²SCAN and HSE06 each relaxed its ends and its elastic band, unless a member's note says otherwise. The other hybrids are single points on HSE06's path, and the other functionals on r²SCAN's. Each member has its own lowest route, so the partner atoms can differ, as well as what the series changes. A route has a start and an end. Each is this route's own local minimum, with the reactants or the products side by side, and their lowest form can lie well under it. Against 10 measured activation energies of H₂'s reaction with dangling bonds and of the H's loss, with zero-point terms, HSE06 was 0.35 eV off on average (16% of their size). That missed our marks, but beat predicting no change between like cases. The others' mean misses were: HISS 0.36 eV (17%), r²SCAN 0.39 eV (18%). At the Si and Ge of a channel, its barriers counted from H₂ in the gas were on average 0.33 eV too low (21%), and its energies to free an H atom 0.48 eV too high (18%). Some of the measured barriers count from H₂ dissolved in the oxide, which could move that first error by 0.1 eV (6%) either way. Those are all in Si, SiGe, SiC or SiO₂, and no other material's, passivant's or step's energy was checked."], "members": [{"member": "HF", "note": "The step is Si–O + HF → Si–F + H–O. In HSE06 and r²SCAN an atom over 5 Å away moves by over 0.4 Å between the ends, so the energies may include a change in the stack itself. The two paths differ in whether Ga137–O151 changes, so some of the functionals' spread may come from that.", "HSE06": -1.22, "HISS": -1.33, "r²SCAN": -1.14, "r²SCAN+rVV10": -1.12, "RPBE": -1.02}, {"member": "H₂", "note": "The step is Si–O + H₂ → Si–H + H–O. In HSE06 and r²SCAN an atom over 5 Å away moves by over 0.4 Å between the ends, so the energies may include a change in the stack itself. The two paths differ in whether Ga137–O151 changes, so some of the functionals' spread may come from that.", "HSE06": -0.4, "HISS": -0.39, "r²SCAN": -0.3, "r²SCAN+rVV10": -0.28, "RPBE": -0.34}, {"member": "H₂O", "note": "The step is Si–O + H₂O → Si–OH + H–O. In HSE06 the molecule starts bonded to Ga142, 1.20 eV under the separated parts, so the barrier from the start includes freeing it from there. In HSE06 and r²SCAN an atom over 5 Å away moves by over 0.4 Å between the ends, so the energies may include a change in the stack itself.", "HSE06": -1.12, "HISS": -1.16, "r²SCAN": -1.22, "r²SCAN+rVV10": -1.22, "RPBE": -1.19}], "agreement": {"margin": 0.05, "all methods": {"on_each_member's_sign": {"agree": 3, "disagree": 0}, "on_each_pair's_order": {"agree": 2, "disagree": 1}}, "HISS against HSE06": {"on_each_member's_sign": {"agree": 3, "disagree": 0}, "on_each_pair's_order": {"agree": 3, "disagree": 0}, "mean_difference": -0.0467, "mean_absolute_difference_as_percent_of_the_mean_size": 5.8, "mean_absolute_difference_in_changes_between_members_as_percent_of_their_mean_size": 14.6}, "r²SCAN against HSE06": {"on_each_member's_sign": {"agree": 3, "disagree": 0}, "on_each_pair's_order": {"agree": 2, "disagree": 1}, "mean_difference": 0.0267, "mean_absolute_difference_as_percent_of_the_mean_size": 10.2, "mean_absolute_difference_in_changes_between_members_as_percent_of_their_mean_size": 24.4}, "r²SCAN+rVV10 against HSE06": {"on_each_member's_sign": {"agree": 3, "disagree": 0}, "on_each_pair's_order": {"agree": 2, "disagree": 1}, "mean_difference": 0.04, "mean_absolute_difference_as_percent_of_the_mean_size": 11.7, "mean_absolute_difference_in_changes_between_members_as_percent_of_their_mean_size": 26.8}, "RPBE against HSE06": {"on_each_member's_sign": {"agree": 3, "disagree": 0}, "on_each_pair's_order": {"agree": 2, "disagree": 1}, "mean_difference": 0.0633, "mean_absolute_difference_as_percent_of_the_mean_size": 12.0, "mean_absolute_difference_in_changes_between_members_as_percent_of_their_mean_size": 32.9}}}, {"quantity": "the top's height over the separated reactants, with the site neutral, any molecule in the gas and any carrier at the band edge of Al₀.₂₅Ga₀.₇₅N, in eV", "methods_and_checks": ["Plane-wave PAW DFT, with waves that fade out about a cutoff of 510 eV and end at 561, the one k-point (¼, ¼, ¼) and 0.01 eV of Gaussian smearing. A learned potential proposed each route, and r²SCAN and HSE06 each relaxed its ends and its elastic band, unless a member's note says otherwise. The other hybrids are single points on HSE06's path, and the other functionals on r²SCAN's. Each member has its own lowest route, so the partner atoms can differ, as well as what the series changes. A route has a start and an end. Each is this route's own local minimum, with the reactants or the products side by side, and their lowest form can lie well under it. Against 10 measured activation energies of H₂'s reaction with dangling bonds and of the H's loss, with zero-point terms, HSE06 was 0.35 eV off on average (16% of their size). That missed our marks, but beat predicting no change between like cases. The others' mean misses were: HISS 0.36 eV (17%), r²SCAN 0.39 eV (18%). At the Si and Ge of a channel, its barriers counted from H₂ in the gas were on average 0.33 eV too low (21%), and its energies to free an H atom 0.48 eV too high (18%). Some of the measured barriers count from H₂ dissolved in the oxide, which could move that first error by 0.1 eV (6%) either way. Those are all in Si, SiGe, SiC or SiO₂, and no other material's, passivant's or step's energy was checked."], "members": [{"member": "HF", "note": "The step is Si–O + HF → Si–F + H–O. In HSE06 and r²SCAN an atom over 5 Å away moves by over 0.4 Å between the ends, so the energies may include a change in the stack itself. The two paths differ in whether Ga137–O151 changes, so some of the functionals' spread may come from that.", "HSE06": 1.12, "HISS": 1.04, "r²SCAN": 0.93, "r²SCAN+rVV10": 0.75, "RPBE": 1.75}, {"member": "H₂", "note": "The step is Si–O + H₂ → Si–H + H–O. In HSE06 and r²SCAN an atom over 5 Å away moves by over 0.4 Å between the ends, so the energies may include a change in the stack itself. The two paths differ in whether Ga137–O151 changes, so some of the functionals' spread may come from that.", "HSE06": 1.24, "HISS": 1.13, "r²SCAN": 1.25, "r²SCAN+rVV10": 1.16, "RPBE": 1.72}, {"member": "H₂O", "note": "The step is Si–O + H₂O → Si–OH + H–O. In HSE06 the molecule starts bonded to Ga142, 1.20 eV under the separated parts, so the barrier from the start includes freeing it from there. In HSE06 and r²SCAN an atom over 5 Å away moves by over 0.4 Å between the ends, so the energies may include a change in the stack itself.", "HSE06": 0.74, "HISS": 0.52, "r²SCAN": 0.57, "r²SCAN+rVV10": 0.35, "RPBE": 1.6}], "agreement": {"margin": 0.05, "all methods": {"on_each_member's_sign": {"agree": 3, "disagree": 0}, "on_each_pair's_order": {"agree": 2, "disagree": 0, "too_close_to_tell": 1}}, "HISS against HSE06": {"on_each_member's_sign": {"agree": 3, "disagree": 0}, "on_each_pair's_order": {"agree": 3, "disagree": 0}, "mean_difference": -0.137, "mean_absolute_difference_as_percent_of_the_mean_size": 13.2, "mean_absolute_difference_in_changes_between_members_as_percent_of_their_mean_size": 28.0}, "r²SCAN against HSE06": {"on_each_member's_sign": {"agree": 3, "disagree": 0}, "on_each_pair's_order": {"agree": 3, "disagree": 0}, "mean_difference": -0.117, "mean_absolute_difference_as_percent_of_the_mean_size": 11.9, "mean_absolute_difference_in_changes_between_members_as_percent_of_their_mean_size": 40.0}, "r²SCAN+rVV10 against HSE06": {"on_each_member's_sign": {"agree": 3, "disagree": 0}, "on_each_pair's_order": {"agree": 3, "disagree": 0}, "mean_difference": -0.28, "mean_absolute_difference_as_percent_of_the_mean_size": 27.1, "mean_absolute_difference_in_changes_between_members_as_percent_of_their_mean_size": 62.0}, "RPBE against HSE06": {"on_each_member's_sign": {"agree": 3, "disagree": 0}, "on_each_pair's_order": {"agree": 2, "disagree": 0, "too_close_to_tell": 1}, "mean_difference": 0.657, "mean_absolute_difference_as_percent_of_the_mean_size": 63.5, "mean_absolute_difference_in_changes_between_members_as_percent_of_their_mean_size": 76.0}}}]}